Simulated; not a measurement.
{"formula": "Mg3Au2Al", "space_group": "Ibam", "property": "relaxed structure and formation energy", "method": {"name": "r²SCAN", "program": "our DFT code", "known_error": "On alloys and other crystals with few anions or none in our tests, it missed measured formation enthalpies by 0.05 eV per atom and volumes by 1.5% on average. Its competing phases and elements may have used any of our builds. Put on one zero, their energies agreed within 0.13 meV per atom in nine of ten, but about one magnetic run in fifty ended in another state."}, "notes": ["A learned potential took the relaxation's first steps, and DFT finished it. No distortion of lower symmetry was looked for, except any that an order of spins or orbitals brings, so the crystal may be unstable against one.", "The values with spin–orbit coupling rest on a further run, with no atom moved. All the others leave it out. In our tests on six compounds, our DFT code and VASP differed by 0.01 eV per atom on average in the coupling's effect on the formation energy.", "The hull is built from a list of measured and predicted phases of these elements, in the same method. Most of those were relaxed by a learned potential and then loosely by DFT, which in a few left the potential's cell as it was.", "In our tests the cohesive energies of 22 transition metals missed by 0.4 eV per atom on average, and a compound carries its elements' errors in proportion.", "The states at the Fermi level are averaged over about 0.1 eV.", "A label such as Mg1 counts that element's sites, in the structure's order.", "The formation energy is relative to hcp Mg, fcc Au and fcc Al.", "Our list of phases has no other structure of this formula, so none was compared."], "structure": {"cell": {"a": 5.679, "b": 14.358, "c": 5.616}, "sites": [["Mg", "4a", 0, 0, 0.25], ["Mg", "8j", 0.2254, 0.184, 0], ["Au", "8j", 0.2292, 0.3768, 0], ["Al", "4b", 0.5, 0, 0.25]], "relaxed_in": "r²SCAN", "before_relaxation": {"source": "a calculated one from the Alexandria database", "space_group": "Ibam", "cell": {"a": 5.727, "b": 14.45, "c": 5.687}, "sites": [["Mg", "4a", 0, 0, 0.25], ["Mg", "8j", 0.2282, 0.1836, 0], ["Au", "8j", 0.2296, 0.3762, 0], ["Al", "4b", 0.5, 0, 0.25]]}}, "values": {"formation_energy_eV_per_atom": -0.442, "energy_above_hull_meV_per_atom": 75, "cohesive_energy_eV_per_atom": 3.04, "band_gap_eV": 0.0, "states_at_fermi_level_per_eV_per_atom": 0.32, "unenhanced_sommerfeld_coefficient_mJ_per_K2_per_mol_of_atoms": 0.76, "density_g_per_cm3": 7.16, "volume_Å3_per_atom": 19.08, "magnetic_order": "none", "formation_energy_with_spin_orbit_eV_per_atom": -0.464, "band_gap_with_spin_orbit_eV": 0.0, "states_at_fermi_level_with_spin_orbit_per_eV_per_atom": 0.34, "dimensions_of_bonding": 3, "is_polar": false, "nearest_neighbours_Å": {"Au–Al": 2.61, "Mg–Au": 2.73}, "neighbours": {"Mg1": "4 Au at 2.73 Å, 6 Mg (2 at 2.81 and 4 at 3.25 Å) and 2 Al at 2.84 Å [distorted cuboctahedron]", "Mg2": "5 Au (1 at 2.77, 3 at 2.95 and 1 at 2.99 Å), 6 Mg (2 at 3.25, 2 at 3.40 and 2 at 3.41 Å) and 2 Al at 3.37 Å", "Au": "2 Al at 2.61 Å and 7 Mg at 2.73 to 2.99 Å", "Al": "4 Au at 2.61 Å, 2 Al at 2.81 Å and 6 Mg (2 at 2.84 and 4 at 3.37 Å) [distorted cuboctahedron]"}, "shortest_distances_of_other_pairs_Å": {"Au–Au": 3.83}, "lowest_mixture_of_other_formulas": [{"formula": "MgAuAl", "space_group": "Pnma", "share_of_atoms": 0.5, "formation_energy_eV_per_atom": -0.521, "structure_is_by_analogy": true}, {"formula": "Mg2Au", "space_group": "Pnma", "share_of_atoms": 0.5, "formation_energy_eV_per_atom": -0.512}], "energy_above_that_mixture_meV_per_atom": 75}, "notes_on_the_results": {"notes": ["No lower state came from starting with parallel spins."]}, "run_times": {"relaxation_and_ground_state": ["The learned potential PET-MAD, first guess at the structure, which DFT may not use (12 atoms): 11 s on 4 vCPUs (AMD EPYC).", "Our DFT code, r²SCAN single point, 4 runs (12 atoms): from 14 s (147 k-points, light settings) to 25 s (147 k-points, spin-polarised, light settings) on 4 vCPUs, summing to 78 s.", "Our DFT code, r²SCAN single point (12 atoms, 392 k-points): 10 s on 16 vCPUs (AMD EPYC).", "Our DFT code, r²SCAN relaxation (12 atoms, 200 k-points, 5 steps): 11 s on 16 vCPUs (AMD EPYC).", "Our DFT code, r²SCAN single point with band energies (12 atoms, 200 k-points, bands at 169 k-points): 10 s on 16 vCPUs (AMD EPYC).", "Our DFT code, r²SCAN single point with density of states (12 atoms, 75 k-points, 600-point k-mesh for the density of states): 9 s on 16 vCPUs (AMD EPYC).", "Our DFT code, r²SCAN+SOC single point with density of states (12 atoms, 75 k-points, 600-point k-mesh for the density of states): 19 s on 16 vCPUs (AMD EPYC).", "Together these used 22 vCPU-minutes."]}}